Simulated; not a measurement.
{"formula": "BaRhPt2Ga4", "space_group": "R-3m", "property": "plasma frequency and Fermi velocity", "method": {"name": "r²SCAN", "program": "The DFT code and BoltzTraP2 26.3.1", "known_error": "In our tests on 28 metals, its plasma frequencies missed the measured ones by 13% in the median and were mostly too high, most of all in the magnets Fe and FeSn, at 1.7 and 2.6 times the measured."}, "notes": ["BoltzTraP2 interpolated the bands from 169 irreducible k-points. The sums over the Fermi surface are at 300 K, without spin–orbit coupling. The plasma frequency is Drude's, unscreened. All electrons are taken to have one mean free path λ, which isn't calculated. Correlations that make electrons heavier are left out."], "values": {"plasma_frequency_eV": 4.56, "rms_fermi_velocity_1e5_m_per_s": 5.06, "resistivity_times_mean_free_path_1e-16_ohm_m2": 15.0, "lowest_plasma_frequency_eV": 2.34, "highest_plasma_frequency_eV": 5.34, "resistivity_times_mean_free_path_along_best_axis_1e-16_ohm_m2": 11.7, "resistivity_times_mean_free_path_along_worst_axis_1e-16_ohm_m2": 34.6}, "structure": {"cell": {"a": 4.265, "c": 29.226}, "sites": [["Ba", "3a", 0, 0, 0], ["Rh", "3b", 0, 0, 0.5], ["Pt", "6c", 0, 0, 0.2264], ["Ga", "6c", 0, 0, 0.135], ["Ga", "6c", 0, 0, 0.4105]], "relaxed_in": "r²SCAN", "starting_structure": "a calculated one from the Alexandria database"}, "ground_state": {"method": "r²SCAN", "program": "dft", "energy_above_hull_meV_per_atom": 82, "magnetic_order": "none"}, "notes_on_the_results": {"notes": ["The plasma frequency is 5.34 eV in the ab plane and 2.34 along c, with a root mean square of 4.56. On their own k-mesh, these sums have 0.60 states per eV and atom at the Fermi level.", "The resistivity times λ is 11.7 × 10⁻¹⁶ Ω m² in the ab plane and 34.6 along c, with a harmonic mean of 15.0."]}, "run_times": {"this_property": ["r²SCAN single point with band energies (8 atoms, 392 k-points, bands at 66 k-points): 18 s on 4 vCPUs (AMD EPYC).", "r²SCAN single point with band energies, 2 runs (8 atoms, 392 k-points): 11 s (bands at 169 k-points) and 15 s (bands at 320 k-points) on 16 vCPUs (AMD EPYC).", "BoltzTraP2, band interpolation and Boltzmann transport, 2 runs (8 atoms, 4 bands): 5 s (169 irreducible k-points) and 6 s (66 irreducible k-points) on 4 vCPUs (AMD EPYC).", "Together these used 8.9 vCPU-minutes."]}}